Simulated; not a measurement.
{"formula": "La2Co2Ga", "space_group": "Immm", "property": "plasma frequency and Fermi velocity", "method": {"name": "r²SCAN", "program": "The DFT code and BoltzTraP2 26.3.1", "known_error": "In our tests on 28 metals, its plasma frequencies missed the measured ones by 13% in the median and were mostly too high, most of all in the magnets Fe and FeSn, at 1.7 and 2.6 times the measured."}, "notes": ["BoltzTraP2 interpolated the bands from 13966 irreducible k-points. The sums over the Fermi surface are at 300 K, without spin–orbit coupling. The plasma frequency is Drude's, unscreened. All electrons are taken to have one mean free path λ, which isn't calculated. Correlations that make electrons heavier are left out.", "These are the figures of the magnetic order that is given, and can change much with that order.", "The remaining notes are on the crystal's structure and ground state.", "r²SCAN puts the magnetic metals Cr, Fe and Co too low in energy beside many of their compounds, so one that has been made can seem unstable, most of all where that element is among its competing phases.", "r²SCAN can give a metal moments that are too large, or that the real one lacks, and can choose the wrong order."], "caution": "The crystal's structure or ground state is in some doubt; see the notes after the results.", "values": {"plasma_frequency_eV": 1.9, "rms_fermi_velocity_1e5_m_per_s": 2.02, "resistivity_times_mean_free_path_1e-16_ohm_m2": 29.6, "lowest_plasma_frequency_eV": 1.87, "highest_plasma_frequency_eV": 1.94, "resistivity_times_mean_free_path_along_best_axis_1e-16_ohm_m2": 28.4, "resistivity_times_mean_free_path_along_worst_axis_1e-16_ohm_m2": 30.7}, "structure": {"cell": {"a": 4.21, "b": 5.775, "c": 8.6}, "sites": [["La", "4i", 0, 0, 0.3082], ["Co", "4g", 0, 0.2259, 0], ["Ga", "2b", 0, 0.5, 0.5]], "relaxed_in": "r²SCAN", "starting_structure": "a guess, made by putting other elements into another crystal's structure, and relaxing or resizing it with learned potentials"}, "ground_state": {"method": "r²SCAN", "program": "dft", "energy_above_hull_meV_per_atom": 148, "magnetic_order": "antiferromagnetic"}, "notes_on_the_results": {"notes": ["The plasma frequency is 1.94 eV along a, 1.90 along c and 1.87 along b, with a root mean square of 1.90. On their own k-mesh, these sums have 0.71 states per eV and atom at the Fermi level.", "The resistivity times λ is 28.4 × 10⁻¹⁶ Ω m² along a, 29.8 along c and 30.7 along b, with a harmonic mean of 29.6.", "The remaining notes are on the crystal's structure and ground state.", "Another structure of this formula, one from Alexandria in space group C2/c, lies 30 meV per atom below the crystal.", "In its magnetic order, a distortion strains the crystal by up to 0.5% and shifts atoms by up to 0.01 Å, which is averaged out in the structure that is given."]}, "run_times": {"this_property": ["r²SCAN single point with band energies, 42 runs (10 atoms, 384 k-points, spin-polarised): from 34 s (bands at 113 k-points) to 2.1 min (bands at 699 k-points) on 16 vCPUs (AMD EPYC), summing to 56 min.", "BoltzTraP2, band interpolation and Boltzmann transport, 4 runs (10 atoms, 12 bands): from 4 s (113 irreducible k-points) to 23 s (2,186 irreducible k-points) on 4 vCPUs, summing to 36 s.", "BoltzTraP2, band interpolation and Boltzmann transport, 2 runs (10 atoms, 12 bands): 88 s (6,314 irreducible k-points) and 11 min (13,966 irreducible k-points) on 32 vCPUs.", "Together these used 22 vCPU-hours."]}}